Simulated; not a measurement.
{"formula": "CuCdVO4", "space_group": "Cmcm", "property": "surface energy and band edges", "of": {"face": "(0 1 0)", "termination": "2 O, with Cu at 0.44 Å beneath it as cut"}, "method": {"name": "r²SCAN on a slab, with HSE06 for the band edges that are marked so", "program": "dft", "known_error": "In our tests on ten faces, ionisation energies were on average 0.4 eV off in HSE06 and 0.8 in r²SCAN, and up to 1.1 and 1.7 too low (MgO), and seven faces' affinities 0.3 and 0.4 eV off on average, and up to 0.9 and 1.2; the surface energy is untested."}, "notes": ["The cut parts a slightly buckled plane of atoms, and a face that ends in the whole plane can have very different values.", "The cut breaks 10.3 Cd–O (2.34 Å) bonds per nm², for the two new faces together.", "The slab is bare and stoichiometric. A learned potential (PET-OMat) chose its cut and starting positions, from which r²SCAN relaxed it, with its middle held. A reconstruction may have been missed.", "The remaining notes are on the crystal's structure and ground state.", "r²SCAN binds monovalent Cu in oxides too weakly against divalent Cu and the metal, by about 0.1 eV for each Cu atom in our test against measurement. So it makes Cu₂O unstable against CuO and Cu, though the real one is stable.", "r²SCAN puts Cu's and Ag's filled d levels too high, so such a compound's gap is typically 0.8 to 1.5 eV too narrow, and can close."], "structure": {"cell": {"a": 5.982, "b": 8.996, "c": 6.492}, "sites": [["Cu", "4c", 0, 0.3075, 0.25], ["Cd", "4a", 0, 0, 0], ["V", "4c", 0, 0.6344, 0.25], ["O", "8f", 0, 0.2585, 0.5323], ["O", "8g", 0.2333, 0.5174, 0.25]], "relaxed_in": "r²SCAN", "starting_structure": "a measured one from the Crystallography Open Database", "slab": {"atoms": 70, "thickness_A": 22.5, "surface_cell": {"a": 5.98, "b": 6.49, "gamma": 90.0}}}, "values": {"surface_energy_J_per_m2": 0.49, "ionisation_energy_eV": 5.61, "electron_affinity_eV": 4.41, "ionisation_energy_hse06_eV": 6.4, "electron_affinity_hse06_eV": 4.06, "gap_at_face_eV": 1.19, "tensile_surface_stress_averaged_over_directions_N_per_m": 1.7, "outer_atoms_move_out_from_slab_middle_A": {"O": 0.01}}, "ground_state": {"method": "r²SCAN", "program": "dft", "energy_above_hull_meV_per_atom": 27, "magnetic_order": "none"}, "run_times": {"this_property": ["The learned potential PET-OMat, first guess at the structure, which DFT may not use (14 atoms): 8 s on 4 vCPUs (AMD EPYC).", "The learned potential PET-OMat, screening and relaxations of candidate slabs, 3 runs (at most 128 atoms): from 2.6 min (1 face) to 10 min (12 faces) on 16 vCPUs (AMD EPYC), summing to 18 min.", "r²SCAN relaxation in a fixed cell (42 atoms, 9 k-points, cell with vacuum, 6 steps): 30 s on 4 vCPUs (AMD EPYC 9R45).", "r²SCAN relaxation in a fixed cell, 4 runs (cell with vacuum): from 22 s (70 atoms, 9 k-points, 4 steps) to 2.0 min (140 atoms, 4 k-points, 6 steps) on 16 vCPUs (Intel Xeon), summing to 4.4 min.", "r²SCAN relaxation in a fixed cell (56 atoms, 6 k-points, cell with vacuum, 6 steps): 4 s on one H100 GPU.", "r²SCAN single point, 7 runs: from 9 s (14 atoms, 240 k-points) to 1.8 min (56 atoms, 6 k-points, cell with vacuum) on 4 vCPUs, summing to 5.8 min.", "r²SCAN single point, 5 runs (cell with vacuum): from 53 s (84 atoms, 4 k-points) to 2.2 min (140 atoms, 6 k-points) on 16 vCPUs (Intel Xeon), summing to 5.9 min.", "r²SCAN single point with band energies, 3 runs (cell with vacuum): from 76 s (84 atoms, 20 k-points, bands at 16 k-points) to 6.1 min (140 atoms, 6 k-points, bands at 17 k-points) on 16 vCPUs (Intel Xeon), summing to 9.2 min.", "r²SCAN single point with band energies, 2 runs (14 atoms, bands at 1 k-point): 13 s (48 k-points) and 17 s (90 k-points) on 4 vCPUs (Intel Xeon).", "HSE06 single point with band energies (14 atoms, 90 k-points, bands at 3 k-points): 35 s on 16 vCPUs (Intel Xeon).", "HSE06 single point, 3 runs (cell with vacuum): from 45 s (42 atoms, 6 k-points) to 5.8 min (84 atoms, 4 k-points) on 16 vCPUs (Intel Xeon), summing to 9.6 min.", "Together these used 13 vCPU-hours and 4 s of an H100.", "These runs were for 3 cuts of its faces together."]}}